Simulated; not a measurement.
{"material": "Ti₂Ga on SiGe(110)", "family": "metallic compounds on silicon and germanium", "design": {"semiconductor": "SiGe", "face": "(110)", "contact": "Ti2Ga"}, "name": "Ti₂Ga on SiGe(110)", "semiconductor": "SiGe", "semiconductor_face": "(110)", "contact": "Ti2Ga", "contact_structure": "relaxed from COD 1522382", "contact_space_group": "P6_3/mmc", "spin": "none, so any magnetic order is left out", "terminating_element": null, "segregated_element": null, "method": "Periodic cells of alternating semiconductor and contact, each with two interfaces and its own orientation of the contact, which takes the strain. The learned potential PET-MAD chose each cell's endings and arrangement. Our DFT code then relaxed all but the semiconductor's middle in r²SCAN (PAW, 480 eV). A barrier joins r²SCAN's Fermi level to the bulk's HSE06 band edges through the electrostatic potential in that middle, with spin–orbit coupling in the valence edge. It and the interface energy are means of the cell's two interfaces. The interface energy is against the bulk semiconductor and the strained contact, whose strain energy is the learned potential's, at the chemical potentials given, which are in the middle of any range that is left free, and against the pure element for any added atoms. That with no reservoir has each cell at the potentials that favour it least, of those that the two crystals allow. A relaxation has settled once its forces are under 0.12 eV/Å and the next step promises under 0.03 eV, or once they are under 0.35 eV/Å and two steps have gained under 0.03 eV.", "check_against_measurements": {"summary": "This method failed its comparison with measurements on such contacts. Against published barriers of 12 compound contacts on Si and Ge, half of them sputtered nitrides and most with one reading, it was 0.30 eV off (root mean square). The difference between two contacts was 0.36 eV off, which is worse than the 0.26 eV of predicting none, and had the right sign in only 7 of 18 pairs that differ by 0.2 eV or more. Three of the nitrides, including the worst miss, had an amorphous layer at the interface, which the calculation lacks, but it fails without them too. SiGe and interface energies are unchecked. So these values are this method's, and aren't known to be a real contact's.", "properties": {}}, "notes": ["every interface is clean and at 0 K; the search lets the outer 3 to 4 Å of each crystal mix, which for a reactive metal can take up most or all of the contact, as that may be only 11 Å thick", "the search is short and can miss the lowest arrangement, and the barriers have no image lowering or band bending", "the k-mesh is shifted to leave out the zone's centre, so states at a band's very edge aren't sampled; a negative barrier means that the Fermi level lies in the band, and its size is rough", "VASP supplied the band edges' small steps from the k-mesh to the true extrema, and the spin–orbit shift", "SiGe is an ordered crystal, which stands for the alloy with equal parts"], "caution": "Some of these results are doubtful; see the notes after them.", "electron_barrier_eV": 0.5, "hole_barrier_eV": 0.53, "hse06_band_gap_eV": 1.03, "interface_energy_J_per_m2": 0.46, "interface_energy_with_no_reservoir_J_per_m2": 0.71, "values_are": "means over the cells", "cells_without_a_result": 0, "barrier_standard_error_eV": 0.1, "barrier_standard_error_is": "from the 0.14 eV by which such a contact's cells usually scatter", "chemical_potentials_against_the_elements_eV": {"Si": 0.01, "Ge": 0.01, "Ti": -0.34, "Ga": -0.7}, "cells": [{"contact_face": "(0001)", "contact_strains_percent": [0.6, -1.5], "area_angstrom2": 87.0, "formula": "Ga25Ge49Si51Ti58", "electron_barrier_eV": 0.47, "hole_barrier_eV": 0.57, "interface_energy_J_per_m2": 0.51, "rough_electron_barriers_at_the_semiconductors_upper_and_lower_faces_from_the_field_in_its_middle_eV": [0.38, 0.56], "depth_of_the_deepest_atom_whose_bonding_differs_from_the_bulks_angstrom": 3.8, "k_mesh": [4, 2, 1], "largest_force_eV_per_angstrom": 0.162, "relaxation_settled": true, "thickest_mixed_layer_angstrom": 2.5, "contact_atoms": 83, "contact_atoms_over_3.6_angstrom_from_the_semiconductors": 51, "structure_from_the_learned_potential": {"lattice_angstrom": [[-7.841, 0.0, 0.0], [-3.921, -11.089, 0.0], [3.214, 4.53, 38.948]], "species": ["Ti", "Ti", "Ti", "Ti", "Ti", "Ga", "Ga", "Ti", "Ga", "Ti", "Ti", "Ga", "Ti", "Ga", "Ge", "Ti", "Ti", "Ti", "Ti", "Ti", "Si", "Ti", "Si", "Ge", "Si", "Ti", "Si", "Ge", "Si", "Ti", "Ge", "Ge", "Si", "Ge", "Si", "Si", "Si", "Ge", "Ge", "Si", "Si", "Ge", "Ge", "Si", "Si", "Si", "Si", "Ge", "Ge", "Ge", "Ge", "Si", "Si", "Si", "Si", "Ge", "Ge", "Ge", "Ge", "Si", "Si", "Si", "Si", "Ge", "Ge", "Ge", "Ge", "Si", "Si", "Si", "Si", "Ge", "Ge", "Ge", "Ge", "Si", "Si", "Si", "Si", "Ge", "Ge", "Ge", "Ge", "Si", "Si", "Si", "Si", "Ge", "Ge", "Ge", "Ge", "Si", "Si", "Si", "Si", "Ge", "Ge", "Ge", "Ge", "Ge", "Ge", "Ge", "Si", "Ge", "Si", "Si", "Si", "Si", "Ge", "Si", "Ge", "Si", "Si", "Ge", "Ge", "Ti", "Si", "Si", "Ge", "Si", "Ti", "Si", "Ge", "Ge", "Ti", "Ti", "Ti", "Ti", "Ti", "Ti", "Ga", "Ti", "Ti", "Ga", "Ga", "Ti", "Ga", "Ga", "Ti", "Ti", "Ti", "Ti", "Ti", "Ga", "Ga", "Ga", "Ga", "Ga", "Ti", "Ti", "Ti", "Ti", "Ti", "Ti", "Ti", "Ti", "Ti", "Ti", "Ti", "Ti", "Ti", "Ti", "Ti", "Ga", "Ga", "Ga", "Ga", "Ga", "Ti", "Ti", "Ti", "Ti", "Ti", "Ga", "Ga", "Ga", "Ga", "Ga", "Ti", "Ti", "Ti", "Ti", "Ti"], "cartesian_positions_angstrom": [[-8.168, -9.009, -15.273], [-0.428, -0.012, -15.271], [-8.087, -4.533, -15.195], [-4.474, -2.414, -15.177], [-4.478, -6.624, -15.087], [-1.968, -2.898, -14.162], [-5.582, 0.022, -14.102], [-10.709, -8.782, -13.95], [-5.651, -8.976, -13.961], [-7.228, -6.81, -13.862], [-7.236, -2.094, -13.795], [-9.848, -6.218, -13.836], [-2.946, -0.37, -13.836], [-5.739, -4.589, -13.709], [-4.804, -2.375, -12.543], [-3.219, -4.366, -12.207], [-7.978, -9.197, -12.306], [-8.188, -4.366, -12.21], [-4.607, -7.18, -12.202], [-4.705, -10.696, -12.156], [-1.893, -2.059, -11.856], [-5.703, -0.2, -11.538], [-10.682, -8.929, -11.485], [-7.02, -6.934, -11.307], [-7.463, -1.945, -11.226], [-9.586, -6.708, -11.194], [-3.211, -0.26, -11.05], [-5.679, -9.239, -10.215], [-4.073, -5.639, -10.058], [-3.929, -2.585, -10.027], [-6.169, -3.863, -10.106], [-1.951, -4.339, -9.869], [-7.623, 0.082, -9.77], [-9.304, -9.645, -9.6], [-7.751, -5.559, -9.509], [-2.002, -2.794, -7.93], [-5.821, -8.375, -7.935], [-3.94, -6.867, -7.924], [-3.948, -1.227, -7.939], [-5.906, -2.733, -7.894], [-9.781, -8.235, -7.771], [-7.88, -1.371, -7.86], [-7.754, -6.976, -7.628], [-7.809, -5.488, -5.804], [-3.921, -5.544, -5.905], [-3.921, 0.009, -5.9], [-0.015, -0.023, -5.881], [-9.824, -9.71, -5.87], [-5.863, -9.709, -5.911], [-5.848, -4.121, -5.911], [-1.967, -4.153, -5.913], [-5.881, -2.772, -3.921], [-1.96, -2.772, -3.921], [-5.881, -8.317, -3.921], [-9.802, -8.317, -3.921], [-7.841, -6.931, -3.921], [-3.921, -6.931, -3.921], [-3.921, -1.386, -3.921], [-7.841, -1.386, -3.921], [-3.921, 0.0, -1.96], [0.0, 0.0, -1.96], [-3.921, -5.545, -1.96], [-7.841, -5.545, -1.96], [-5.881, -4.158, -1.96], [-1.96, -4.158, -1.96], [-5.881, -9.703, -1.96], [-9.802, -9.703, -1.96], [-5.881, -8.317, 0.0], [-9.802, -8.317, 0.0], [-1.96, -2.772, 0.0], [-5.881, -2.772, 0.0], [-3.921, -1.386, 0.0], [-7.841, -1.386, 0.0], [-3.921, -6.931, 0.0], [-7.841, -6.931, 0.0], [-3.921, -5.545, 1.96], [-7.841, -5.545, 1.96], [0.0, 0.0, 1.96], [-3.921, 0.0, 1.96], [-5.881, -9.703, 1.96], [-9.802, -9.703, 1.96], [-1.96, -4.158, 1.96], [-5.881, -4.158, 1.96], [-1.96, -2.772, 3.921], [-5.881, -2.772, 3.921], [-9.802, -8.317, 3.921], [-5.881, -8.317, 3.921], [-3.921, -6.931, 3.921], [-7.841, -6.931, 3.921], [-7.841, -1.386, 3.921], [-3.921, -1.386, 3.921], [-0.012, -0.017, 5.872], [-3.913, -0.015, 5.908], [-7.842, -5.512, 5.862], [-3.929, -5.539, 5.881], [-1.976, -4.145, 5.911], [-5.875, -4.135, 5.898], [-9.804, -9.738, 5.861], [-5.876, -9.708, 5.892], [-7.863, -1.406, 7.823], [-7.824, -6.993, 7.75], [-3.919, -6.918, 7.845], [-9.806, -8.302, 7.778], [-3.946, -1.357, 7.916], [-5.887, -2.758, 7.884], [-1.984, -2.776, 7.91], [-5.858, -8.349, 7.88], [-7.895, 0.026, 9.723], [-5.901, -4.258, 9.75], [-7.875, -5.707, 9.753], [-9.913, -9.684, 9.739], [-3.832, -5.52, 9.823], [-3.968, -0.042, 9.977], [-1.923, -4.002, 9.978], [-5.869, -9.644, 9.959], [-7.966, -8.251, 10.692], [-3.882, -1.87, 11.634], [-4.185, -6.806, 11.72], [-7.359, -1.01, 11.791], [-6.947, -3.442, 11.789], [-9.481, -5.765, 11.929], [-10.158, -8.275, 11.987], [-6.809, -6.398, 12.06], [-2.098, -0.346, 12.354], [-1.478, -2.842, 12.354], [-4.684, -4.354, 12.63], [-8.997, -10.822, 12.619], [-5.443, -8.85, 12.594], [-8.157, -8.088, 13.662], [-7.591, -4.626, 13.959], [-6.196, -2.258, 14.149], [-3.384, -6.757, 14.168], [-3.524, -1.86, 14.21], [-10.596, -9.266, 14.175], [-2.452, -4.349, 14.211], [-0.326, -0.274, 14.266], [-5.984, -6.638, 14.398], [-6.884, -10.317, 14.418], [-4.953, -4.362, 15.473], [-5.232, -0.013, 15.469], [-5.034, -8.833, 15.518], [-1.042, -2.426, 15.557], [-8.908, -6.512, 15.654], [-3.754, -2.218, 16.903], [-7.681, 0.001, 16.927], [-7.669, -8.878, 16.734], [-3.72, -6.617, 16.901], [-7.593, -4.432, 16.911], [-6.341, -2.21, 16.91], [-2.406, -0.064, 16.875], [-10.286, -8.83, 16.857], [-6.31, -6.635, 16.988], [-2.381, -4.411, 16.929], [-5.011, -4.408, 18.259], [-1.09, -2.221, 18.293], [-5.048, 0.026, 18.238], [-5.06, -8.88, 18.251], [-8.928, -6.665, 18.25], [-3.722, -2.202, 19.621], [-7.658, 0.005, 19.649], [-7.654, -8.87, 19.61], [-3.724, -6.655, 19.623], [-7.638, -4.423, 19.64], [-6.318, -2.199, 19.668], [-2.408, 0.009, 19.6], [-10.25, -8.874, 19.596], [-6.317, -6.654, 19.636], [-2.397, -4.426, 19.627], [-5.018, -4.426, 20.985], [-1.093, -2.182, 21.023], [-5.047, 0.008, 21.004], [-5.028, -8.896, 21.002], [-8.942, -6.643, 20.972], [-3.738, -2.216, 22.346], [-7.634, 0.015, 22.506], [-7.66, -8.859, 22.365], [-3.734, -6.661, 22.343], [-7.645, -4.405, 22.328], [-6.324, -2.217, 22.45], [-2.407, 0.004, 22.306], [-10.243, -8.834, 22.305], [-6.336, -6.642, 22.307], [-2.395, -4.427, 22.31]]}, "structure_relaxed_in_r2scan": {"lattice_angstrom": [[-7.841, 0.0, 0.0], [-3.921, -11.089, 0.0], [3.247, 4.544, 38.959]], "species": ["Ti", "Ti", "Ti", "Ti", "Ti", "Ga", "Ga", "Ti", "Ga", "Ti", "Ti", "Ga", "Ti", "Ga", "Ge", "Ti", "Ti", "Ti", "Ti", "Ti", "Si", "Ti", "Si", "Ge", "Si", "Ti", "Si", "Ge", "Si", "Ti", "Ge", "Ge", "Si", "Ge", "Si", "Si", "Si", "Ge", "Ge", "Si", "Si", "Ge", "Ge", "Si", "Si", "Si", "Si", "Ge", "Ge", "Ge", "Ge", "Si", "Si", "Si", "Si", "Ge", "Ge", "Ge", "Ge", "Si", "Si", "Si", "Si", "Ge", "Ge", "Ge", "Ge", "Si", "Si", "Si", "Si", "Ge", "Ge", "Ge", "Ge", "Si", "Si", "Si", "Si", "Ge", "Ge", "Ge", "Ge", "Si", "Si", "Si", "Si", "Ge", "Ge", "Ge", "Ge", "Si", "Si", "Si", "Si", "Ge", "Ge", "Ge", "Ge", "Ge", "Ge", "Ge", "Si", "Ge", "Si", "Si", "Si", "Si", "Ge", "Si", "Ge", "Si", "Si", "Ge", "Ge", "Ti", "Si", "Si", "Ge", "Si", "Ti", "Si", "Ge", "Ge", "Ti", "Ti", "Ti", "Ti", "Ti", "Ti", "Ga", "Ti", "Ti", "Ga", "Ga", "Ti", "Ga", "Ga", "Ti", "Ti", "Ti", "Ti", "Ti", "Ga", "Ga", "Ga", "Ga", "Ga", "Ti", "Ti", "Ti", "Ti", "Ti", "Ti", "Ti", "Ti", "Ti", "Ti", "Ti", "Ti", "Ti", "Ti", "Ti", "Ga", "Ga", "Ga", "Ga", "Ga", "Ti", "Ti", "Ti", "Ti", "Ti", "Ga", "Ga", "Ga", "Ga", "Ga", "Ti", "Ti", "Ti", "Ti", "Ti"], "cartesian_positions_angstrom": [[-8.212, -8.962, -15.264], [-0.486, -0.06, -15.255], [-8.193, -4.547, -15.201], [-4.426, -2.402, -15.206], [-4.432, -6.657, -15.108], [-1.916, -2.782, -14.133], [-5.597, 0.01, -14.178], [-10.755, -8.844, -13.851], [-5.673, -9.007, -13.92], [-7.152, -6.802, -13.833], [-7.162, -2.146, -13.805], [-9.806, -6.316, -13.861], [-2.985, -0.342, -13.788], [-5.718, -4.581, -13.778], [-4.746, -2.43, -12.54], [-3.132, -4.406, -12.272], [-8.002, -9.186, -12.188], [-8.206, -4.373, -12.272], [-4.523, -7.264, -12.157], [-4.659, -10.714, -12.134], [-1.838, -2.111, -11.772], [-5.702, -0.231, -11.626], [-10.579, -8.959, -11.375], [-6.944, -6.958, -11.291], [-7.356, -2.015, -11.26], [-9.527, -6.686, -11.229], [-3.209, -0.333, -11.083], [-5.672, -9.263, -10.212], [-4.044, -5.657, -10.061], [-3.898, -2.652, -10.028], [-6.163, -3.807, -9.918], [-1.938, -4.398, -9.856], [-7.525, 0.03, -9.784], [-9.116, -10.028, -9.422], [-7.703, -5.554, -9.518], [-2.058, -2.765, -7.945], [-5.843, -8.382, -7.931], [-3.95, -6.885, -7.941], [-4.03, -1.079, -7.976], [-5.9, -2.652, -7.784], [-9.824, -8.317, -7.87], [-7.919, -1.354, -7.852], [-7.804, -7.01, -7.664], [-7.835, -5.504, -5.831], [-3.922, -5.555, -5.915], [-3.92, 0.026, -5.864], [-0.025, -0.006, -5.872], [-9.829, -9.69, -5.882], [-5.872, -9.698, -5.903], [-5.86, -4.137, -5.894], [-1.985, -4.132, -5.932], [-5.881, -2.772, -3.921], [-1.96, -2.772, -3.921], [-5.881, -8.317, -3.921], [-9.802, -8.317, -3.921], [-7.841, -6.931, -3.921], [-3.921, -6.931, -3.921], [-3.921, -1.386, -3.921], [-7.841, -1.386, -3.921], [-3.921, 0.0, -1.96], [0.0, 0.0, -1.96], [-3.921, -5.545, -1.96], [-7.841, -5.545, -1.96], [-5.881, -4.158, -1.96], [-1.96, -4.158, -1.96], [-5.881, -9.703, -1.96], [-9.802, -9.703, -1.96], [-5.881, -8.317, 0.0], [-9.802, -8.317, 0.0], [-1.96, -2.772, 0.0], [-5.881, -2.772, 0.0], [-3.921, -1.386, 0.0], [-7.841, -1.386, 0.0], [-3.921, -6.931, 0.0], [-7.841, -6.931, 0.0], [-3.921, -5.545, 1.96], [-7.841, -5.545, 1.96], [0.0, 0.0, 1.96], [-3.921, 0.0, 1.96], [-5.881, -9.703, 1.96], [-9.802, -9.703, 1.96], [-1.96, -4.158, 1.96], [-5.881, -4.158, 1.96], [-1.96, -2.772, 3.921], [-5.881, -2.772, 3.921], [-9.802, -8.317, 3.921], [-5.881, -8.317, 3.921], [-3.921, -6.931, 3.921], [-7.841, -6.931, 3.921], [-7.841, -1.386, 3.921], [-3.921, -1.386, 3.921], [-0.012, -0.011, 5.866], [-3.909, -0.01, 5.893], [-7.838, -5.514, 5.855], [-3.922, -5.555, 5.884], [-1.977, -4.151, 5.906], [-5.868, -4.146, 5.894], [-9.803, -9.737, 5.871], [-5.878, -9.702, 5.891], [-7.861, -1.403, 7.807], [-7.816, -6.984, 7.737], [-3.913, -6.932, 7.852], [-9.781, -8.315, 7.805], [-3.949, -1.357, 7.889], [-5.89, -2.757, 7.861], [-1.982, -2.773, 7.891], [-5.86, -8.356, 7.887], [-7.897, 0.012, 9.719], [-5.943, -4.241, 9.743], [-7.903, -5.696, 9.723], [-9.906, -9.699, 9.8], [-3.863, -5.5, 9.782], [-3.92, -0.087, 9.962], [-1.922, -4.026, 9.949], [-5.881, -9.668, 9.978], [-7.961, -8.171, 10.661], [-3.868, -1.866, 11.631], [-4.167, -6.764, 11.702], [-7.344, -0.967, 11.81], [-6.902, -3.366, 11.791], [-9.502, -5.793, 11.907], [-10.173, -8.284, 11.97], [-6.785, -6.366, 12.053], [-2.123, -0.331, 12.363], [-1.437, -2.804, 12.352], [-4.71, -4.331, 12.674], [-9.017, -10.806, 12.612], [-5.406, -8.838, 12.595], [-8.151, -8.056, 13.578], [-7.589, -4.6, 13.918], [-6.198, -2.241, 14.135], [-3.362, -6.727, 14.148], [-3.522, -1.842, 14.236], [-10.561, -9.227, 14.199], [-2.444, -4.321, 14.19], [-0.324, -0.224, 14.255], [-5.976, -6.614, 14.389], [-6.904, -10.278, 14.394], [-4.931, -4.329, 15.476], [-5.224, -0.021, 15.485], [-5.057, -8.816, 15.519], [-1.05, -2.373, 15.564], [-8.922, -6.517, 15.657], [-3.736, -2.195, 16.917], [-7.685, 0.016, 16.925], [-7.67, -8.864, 16.762], [-3.727, -6.603, 16.9], [-7.59, -4.414, 16.889], [-6.33, -2.195, 16.923], [-2.413, -0.029, 16.849], [-10.294, -8.817, 16.881], [-6.318, -6.618, 16.981], [-2.377, -4.402, 16.95], [-5.009, -4.397, 18.249], [-1.081, -2.214, 18.275], [-5.057, 0.028, 18.24], [-5.05, -8.852, 18.25], [-8.94, -6.648, 18.207], [-3.728, -2.188, 19.63], [-7.667, 0.018, 19.652], [-7.662, -8.834, 19.601], [-3.712, -6.636, 19.64], [-7.633, -4.425, 19.646], [-6.326, -2.194, 19.67], [-2.426, 0.031, 19.599], [-10.256, -8.865, 19.605], [-6.304, -6.64, 19.622], [-2.393, -4.405, 19.644], [-5.006, -4.412, 21.035], [-1.093, -2.15, 21.03], [-5.053, 0.001, 21.005], [-5.03, -8.901, 21.002], [-8.951, -6.626, 21.029], [-3.726, -2.206, 22.374], [-7.63, 0.021, 22.506], [-7.653, -8.85, 22.362], [-3.744, -6.648, 22.375], [-7.656, -4.39, 22.375], [-6.322, -2.211, 22.427], [-2.418, 0.017, 22.325], [-10.243, -8.819, 22.305], [-6.339, -6.632, 22.257], [-2.401, -4.424, 22.336]]}}, {"contact_face": "(10-11)", "contact_strains_percent": [0.6, -4.5], "area_angstrom2": 87.0, "formula": "Ga24Ge48Si49Ti55", "electron_barrier_eV": 0.54, "hole_barrier_eV": 0.5, "interface_energy_J_per_m2": 0.41, "depth_of_the_deepest_atom_whose_bonding_differs_from_the_bulks_angstrom": 3.9, "k_mesh": [4, 2, 1], "largest_force_eV_per_angstrom": 0.046, "relaxation_settled": true, "thickest_mixed_layer_angstrom": 2.7, "contact_atoms": 79, "contact_atoms_over_3.6_angstrom_from_the_semiconductors": 41, "structure_from_the_learned_potential": {"lattice_angstrom": [[3.921, 5.545, 0.0], [-11.762, 5.545, 0.0], [-5.613, 2.376, 37.157]], "species": ["Ti", "Ti", "Ti", "Ga", "Ga", "Ga", "Ti", "Ti", "Ti", "Ga", "Ga", "Ga", "Si", "Ge", "Ti", "Ti", "Ti", "Ti", "Ti", "Ti", "Ti", "Si", "Si", "Ge", "Ge", "Si", "Ge", "Si", "Ti", "Si", "Ge", "Ge", "Si", "Si", "Si", "Ge", "Ge", "Si", "Si", "Ge", "Ge", "Si", "Si", "Si", "Si", "Ge", "Ge", "Ge", "Ge", "Si", "Si", "Si", "Si", "Ge", "Ge", "Ge", "Ge", "Si", "Si", "Si", "Si", "Ge", "Ge", "Ge", "Ge", "Si", "Si", "Si", "Si", "Ge", "Ge", "Ge", "Ge", "Si", "Si", "Si", "Si", "Ge", "Ge", "Ge", "Ge", "Si", "Si", "Si", "Si", "Ge", "Ge", "Ge", "Ge", "Si", "Si", "Si", "Si", "Ge", "Ge", "Ge", "Ge", "Ge", "Si", "Si", "Ge", "Ge", "Si", "Si", "Ge", "Si", "Si", "Ge", "Ge", "Ge", "Ge", "Si", "Ti", "Si", "Si", "Si", "Ti", "Ti", "Ti", "Ge", "Ti", "Ti", "Ti", "Ti", "Ge", "Ga", "Ga", "Ga", "Ti", "Ti", "Ti", "Ga", "Ga", "Ga", "Ti", "Ti", "Ti", "Ti", "Ti", "Ti", "Ti", "Ti", "Ti", "Ga", "Ga", "Ga", "Ti", "Ti", "Ti", "Ga", "Ga", "Ga", "Ti", "Ti", "Ti", "Ti", "Ti", "Ti", "Ti", "Ti", "Ti", "Ga", "Ga", "Ga", "Ti", "Ti", "Ti", "Ga", "Ga", "Ga", "Ti", "Ti", "Ti", "Ti", "Ti", "Ti"], "cartesian_positions_angstrom": [[-5.451, 2.954, -15.252], [-7.937, 6.585, -15.12], [1.182, 4.708, -15.015], [-0.813, 6.15, -14.134], [-7.322, 4.37, -14.021], [-9.802, 7.88, -13.99], [-3.555, 6.975, -13.916], [-10.013, 5.118, -13.798], [-0.94, 3.248, -13.793], [-3.627, 4.04, -13.652], [3.002, 5.993, -13.559], [-6.182, 7.864, -13.456], [-1.557, 8.05, -12.657], [1.025, 4.108, -12.404], [-5.47, 5.432, -12.219], [-8.086, 6.285, -12.103], [-8.232, 9.285, -12.051], [0.882, 6.676, -12.029], [-2.432, 5.652, -11.815], [0.661, 1.52, -11.705], [-3.878, 8.65, -11.727], [-5.953, 10.178, -11.322], [-1.125, 3.397, -11.211], [-3.78, 3.404, -11.076], [-6.212, 7.718, -10.593], [-0.62, 5.484, -10.144], [-9.07, 7.48, -10.084], [-6.998, 5.045, -10.075], [1.633, 4.366, -9.873], [-7.75, 10.839, -9.886], [-1.634, 1.434, -9.772], [-2.632, 7.096, -9.734], [-4.448, 5.338, -9.742], [-5.854, 8.293, -8.096], [-9.654, 8.282, -7.893], [-7.796, 4.197, -7.909], [-0.044, 4.258, -7.861], [-1.919, 2.771, -7.818], [-2.06, 8.195, -7.722], [-3.994, 3.992, -7.796], [-7.742, 9.748, -7.757], [-7.811, 5.555, -5.925], [-3.977, 5.487, -5.896], [0.016, 0.042, -5.844], [0.014, 5.555, -5.86], [-5.865, 6.979, -5.985], [-2.003, 6.833, -5.802], [-9.774, 6.933, -5.889], [-1.952, 1.395, -5.864], [-5.881, 8.317, -3.921], [-5.881, 2.772, -3.921], [1.96, 2.772, -3.921], [-1.96, 2.772, -3.921], [-7.841, 4.158, -3.921], [-3.921, 4.158, -3.921], [-7.841, 9.703, -3.921], [0.0, 4.158, -3.921], [-7.841, 5.545, -1.96], [-3.921, 5.545, -1.96], [0.0, 0.0, -1.96], [0.0, 5.545, -1.96], [-5.881, 6.931, -1.96], [-1.96, 6.931, -1.96], [-9.802, 6.931, -1.96], [-1.96, 1.386, -1.96], [-5.881, 8.317, 0.0], [-5.881, 2.772, 0.0], [1.96, 2.772, 0.0], [-1.96, 2.772, 0.0], [-7.841, 4.158, 0.0], [-3.921, 4.158, 0.0], [-7.841, 9.703, 0.0], [0.0, 4.158, 0.0], [-7.841, 5.545, 1.96], [-3.921, 5.545, 1.96], [0.0, 0.0, 1.96], [0.0, 5.545, 1.96], [-5.881, 6.931, 1.96], [-1.96, 6.931, 1.96], [-9.802, 6.931, 1.96], [-1.96, 1.386, 1.96], [-5.881, 8.317, 3.921], [-5.881, 2.772, 3.921], [1.96, 2.772, 3.921], [-1.96, 2.772, 3.921], [-7.841, 4.158, 3.921], [-3.921, 4.158, 3.921], [-7.841, 9.703, 3.921], [0.0, 4.158, 3.921], [-7.876, 5.592, 5.807], [-3.9, 5.538, 5.961], [0.001, -0.037, 5.896], [0.002, 5.527, 5.917], [-5.875, 6.909, 5.87], [-1.936, 6.938, 5.905], [-9.835, 6.936, 5.876], [-1.965, 1.335, 5.835], [-7.848, 4.114, 7.645], [-2.016, 2.827, 7.667], [-5.833, 2.841, 7.835], [-7.878, 9.639, 7.866], [-0.039, 4.123, 7.875], [1.905, 2.706, 7.884], [-5.876, 8.226, 7.893], [-3.874, 4.279, 8.044], [-7.568, 5.4, 9.607], [3.726, 5.605, 9.763], [-9.743, 6.814, 9.818], [-1.773, 1.949, 9.817], [-2.31, 7.556, 10.008], [-5.668, 6.803, 9.873], [-0.269, 4.537, 10.279], [-5.694, 9.48, 10.354], [-3.547, 4.85, 10.613], [-3.908, 2.482, 11.219], [-8.12, 9.442, 11.352], [-6.009, 4.199, 11.51], [1.544, 5.722, 11.622], [-7.896, 6.958, 11.66], [1.174, 3.02, 11.866], [-1.619, 6.154, 11.948], [-4.403, 7.151, 12.084], [-1.571, 3.299, 12.125], [-10.812, 5.931, 12.275], [-8.391, 4.494, 12.522], [-3.734, 4.823, 13.333], [-6.384, 8.609, 13.373], [-1.116, 1.184, 13.624], [-3.789, 2.017, 13.705], [-6.399, 5.752, 13.76], [-8.996, 9.458, 13.745], [-2.571, 8.316, 13.85], [0.0, 4.802, 13.863], [-9.096, 6.59, 14.168], [0.674, 2.496, 14.95], [-1.943, 6.1, 14.976], [-8.452, 4.189, 15.126], [-4.656, 6.915, 15.28], [-7.278, 10.696, 15.318], [-2.085, 3.282, 15.228], [-4.858, 4.064, 15.561], [-7.36, 7.798, 15.636], [1.652, 5.882, 15.664], [-6.712, 5.49, 16.679], [2.431, 3.628, 16.636], [-0.22, 7.361, 16.642], [-9.486, 6.311, 16.916], [-0.372, 4.465, 16.879], [-2.96, 8.145, 16.906], [-3.104, 5.287, 17.17], [-5.706, 8.995, 17.279], [-0.485, 1.616, 17.154], [-4.989, 6.701, 18.284], [-7.646, 10.431, 18.251], [-2.388, 3.029, 18.256], [-7.755, 7.536, 18.538], [1.371, 5.707, 18.527], [-5.14, 3.832, 18.544], [-7.866, 4.654, 18.834], [1.221, 2.825, 18.78], [-1.39, 6.516, 18.807], [-9.8, 6.09, 19.801], [-0.66, 4.26, 19.861], [-3.283, 7.919, 19.924], [-0.81, 1.395, 20.137], [-3.399, 5.071, 20.213], [-6.034, 8.775, 20.187], [-6.166, 5.895, 20.461], [-8.825, 9.569, 20.369], [-3.561, 2.192, 20.418], [-8.122, 7.289, 21.442], [1.08, 5.471, 21.473], [-5.448, 3.626, 21.473], [0.893, 2.607, 21.755], [-1.667, 6.272, 21.806], [-8.242, 4.38, 21.786]]}, "structure_relaxed_in_r2scan": {"lattice_angstrom": [[3.921, 5.545, 0.0], [-11.762, 5.545, 0.0], [-5.565, 2.422, 37.127]], "species": ["Ti", "Ti", "Ti", "Ga", "Ga", "Ga", "Ti", "Ti", "Ti", "Ga", "Ga", "Ga", "Si", "Ge", "Ti", "Ti", "Ti", "Ti", "Ti", "Ti", "Ti", "Si", "Si", "Ge", "Ge", "Si", "Ge", "Si", "Ti", "Si", "Ge", "Ge", "Si", "Si", "Si", "Ge", "Ge", "Si", "Si", "Ge", "Ge", "Si", "Si", "Si", "Si", "Ge", "Ge", "Ge", "Ge", "Si", "Si", "Si", "Si", "Ge", "Ge", "Ge", "Ge", "Si", "Si", "Si", "Si", "Ge", "Ge", "Ge", "Ge", "Si", "Si", "Si", "Si", "Ge", "Ge", "Ge", "Ge", "Si", "Si", "Si", "Si", "Ge", "Ge", "Ge", "Ge", "Si", "Si", "Si", "Si", "Ge", "Ge", "Ge", "Ge", "Si", "Si", "Si", "Si", "Ge", "Ge", "Ge", "Ge", "Ge", "Si", "Si", "Ge", "Ge", "Si", "Si", "Ge", "Si", "Si", "Ge", "Ge", "Ge", "Ge", "Si", "Ti", "Si", "Si", "Si", "Ti", "Ti", "Ti", "Ge", "Ti", "Ti", "Ti", "Ti", "Ge", "Ga", "Ga", "Ga", "Ti", "Ti", "Ti", "Ga", "Ga", "Ga", "Ti", "Ti", "Ti", "Ti", "Ti", "Ti", "Ti", "Ti", "Ti", "Ga", "Ga", "Ga", "Ti", "Ti", "Ti", "Ga", "Ga", "Ga", "Ti", "Ti", "Ti", "Ti", "Ti", "Ti", "Ti", "Ti", "Ti", "Ga", "Ga", "Ga", "Ti", "Ti", "Ti", "Ga", "Ga", "Ga", "Ti", "Ti", "Ti", "Ti", "Ti", "Ti"], "cartesian_positions_angstrom": [[-5.479, 2.943, -15.236], [-7.979, 6.555, -15.127], [1.134, 4.7, -15.02], [-0.81, 6.181, -14.144], [-7.339, 4.355, -14.019], [-9.815, 7.863, -13.962], [-3.57, 6.948, -13.911], [-10.042, 5.086, -13.748], [-0.971, 3.267, -13.776], [-3.651, 4.078, -13.636], [2.98, 6.014, -13.534], [-6.203, 7.812, -13.493], [-1.539, 8.054, -12.64], [1.036, 4.151, -12.442], [-5.518, 5.435, -12.106], [-8.124, 6.272, -12.139], [-8.235, 9.263, -12.014], [0.859, 6.725, -11.972], [-2.375, 5.662, -11.793], [0.607, 1.514, -11.655], [-3.908, 8.548, -11.768], [-5.946, 10.152, -11.25], [-1.056, 3.447, -11.18], [-3.766, 3.479, -11.03], [-6.236, 7.666, -10.57], [-0.61, 5.538, -10.077], [-9.093, 7.482, -10.084], [-7.298, 4.832, -10.124], [1.632, 4.393, -9.916], [-7.729, 10.79, -9.828], [-1.59, 1.431, -9.762], [-2.676, 7.203, -9.739], [-4.437, 5.473, -9.729], [-5.859, 8.222, -8.054], [-9.66, 8.296, -7.872], [-7.842, 4.173, -7.863], [-0.039, 4.277, -7.858], [-1.918, 2.785, -7.826], [-2.048, 8.23, -7.699], [-3.996, 4.032, -7.835], [-7.724, 9.718, -7.715], [-7.837, 5.557, -5.902], [-3.96, 5.482, -5.893], [0.006, 0.045, -5.835], [0.025, 5.566, -5.85], [-5.874, 6.947, -5.956], [-1.996, 6.844, -5.805], [-9.795, 6.942, -5.878], [-1.951, 1.413, -5.867], [-5.881, 8.317, -3.921], [-5.881, 2.772, -3.921], [1.96, 2.772, -3.921], [-1.96, 2.772, -3.921], [-7.841, 4.158, -3.921], [-3.921, 4.158, -3.921], [-7.841, 9.703, -3.921], [0.0, 4.158, -3.921], [-7.841, 5.545, -1.96], [-3.921, 5.545, -1.96], [0.0, 0.0, -1.96], [0.0, 5.545, -1.96], [-5.881, 6.931, -1.96], [-1.96, 6.931, -1.96], [-9.802, 6.931, -1.96], [-1.96, 1.386, -1.96], [-5.881, 8.317, 0.0], [-5.881, 2.772, 0.0], [1.96, 2.772, 0.0], [-1.96, 2.772, 0.0], [-7.841, 4.158, 0.0], [-3.921, 4.158, 0.0], [-7.841, 9.703, 0.0], [0.0, 4.158, 0.0], [-7.841, 5.545, 1.96], [-3.921, 5.545, 1.96], [0.0, 0.0, 1.96], [0.0, 5.545, 1.96], [-5.881, 6.931, 1.96], [-1.96, 6.931, 1.96], [-9.802, 6.931, 1.96], [-1.96, 1.386, 1.96], [-5.881, 8.317, 3.921], [-5.881, 2.772, 3.921], [1.96, 2.772, 3.921], [-1.96, 2.772, 3.921], [-7.841, 4.158, 3.921], [-3.921, 4.158, 3.921], [-7.841, 9.703, 3.921], [0.0, 4.158, 3.921], [-7.882, 5.607, 5.79], [-3.896, 5.532, 5.95], [-0.008, -0.031, 5.888], [0.011, 5.529, 5.896], [-5.873, 6.906, 5.853], [-1.932, 6.926, 5.883], [-9.844, 6.944, 5.885], [-1.969, 1.347, 5.839], [-7.853, 4.109, 7.598], [-2.015, 2.827, 7.68], [-5.841, 2.825, 7.806], [-7.894, 9.659, 7.867], [-0.045, 4.142, 7.865], [1.898, 2.685, 7.913], [-5.885, 8.247, 7.843], [-3.879, 4.298, 8.054], [-7.457, 5.283, 9.587], [3.624, 5.567, 9.781], [-9.687, 6.764, 9.853], [-1.712, 1.978, 9.85], [-2.316, 7.544, 9.986], [-5.701, 6.838, 9.847], [-0.328, 4.71, 10.219], [-5.745, 9.523, 10.3], [-3.476, 4.864, 10.608], [-3.827, 2.468, 11.219], [-8.155, 9.433, 11.374], [-5.946, 4.175, 11.479], [1.5, 5.67, 11.648], [-7.803, 6.915, 11.619], [1.187, 3.005, 11.95], [-1.655, 6.24, 12.004], [-4.418, 7.141, 12.043], [-1.511, 3.351, 12.112], [-10.805, 5.944, 12.238], [-8.368, 4.443, 12.482], [-3.721, 4.829, 13.342], [-6.375, 8.561, 13.398], [-1.136, 1.197, 13.583], [-3.778, 2.044, 13.711], [-6.382, 5.741, 13.736], [-8.952, 9.47, 13.801], [-2.575, 8.35, 13.858], [-0.005, 4.818, 13.886], [-9.048, 6.579, 14.129], [0.719, 2.484, 14.883], [-1.934, 6.141, 14.963], [-8.423, 4.211, 15.114], [-4.661, 6.948, 15.336], [-7.255, 10.709, 15.275], [-2.045, 3.301, 15.234], [-4.82, 4.097, 15.573], [-7.341, 7.805, 15.665], [1.698, 5.913, 15.668], [-6.694, 5.5, 16.678], [2.445, 3.64, 16.632], [-0.193, 7.386, 16.631], [-9.462, 6.34, 16.914], [-0.332, 4.488, 16.84], [-2.927, 8.168, 16.919], [-3.07, 5.305, 17.167], [-5.682, 9.012, 17.264], [-0.438, 1.655, 17.117], [-4.95, 6.726, 18.265], [-7.609, 10.468, 18.218], [-2.349, 3.048, 18.236], [-7.73, 7.564, 18.521], [1.412, 5.735, 18.5], [-5.122, 3.862, 18.533], [-7.851, 4.668, 18.823], [1.242, 2.847, 18.773], [-1.37, 6.548, 18.786], [-9.77, 6.122, 19.79], [-0.639, 4.29, 19.832], [-3.258, 7.946, 19.905], [-0.795, 1.411, 20.068], [-3.373, 5.106, 20.194], [-5.995, 8.814, 20.138], [-6.141, 5.934, 20.43], [-8.79, 9.612, 20.339], [-3.538, 2.218, 20.391], [-8.084, 7.337, 21.406], [1.097, 5.495, 21.441], [-5.426, 3.663, 21.445], [0.949, 2.628, 21.701], [-1.651, 6.312, 21.748], [-8.197, 4.416, 21.736]]}}], "notes_on_the_results": {"notes": ["in all of its cells the two crystals have mixed, so the interface isn't abrupt: the barrier there is that of the mixed layer found, and not of the contact's own crystal and face, and the interface energy includes the heat of that reaction, as far as this thin cell and short search let it go", "the search could add or remove atoms at the chemical potentials given, as if from a reservoir, and the interface energy includes what that gained; had the two crystals been their only source, with pure elements left over, the same cells would give 0.71 J/m², or less if those elements reacted in turn"]}, "run_times": ["structure search with the learned potential PET-MAD, 2 runs (176 to 183 atoms): 880 to 972 s each on 16 vCPUs (AMD EPYC).", "r²SCAN relaxation in our DFT code, 2 runs (176 to 183 atoms): 353 s each on 16 vCPUs (AMD EPYC).", "r²SCAN single point in our DFT code (183 atoms): 1,025 s on 16 vCPUs (AMD EPYC).", "r²SCAN single point in our DFT code (176 atoms): 154 s on 16 vCPUs (AMD EPYC)."]}